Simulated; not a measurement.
{"formula": "Zr2Co3Ga", "space_group": "P6_3/mmc", "property": "Bader charges", "method": {"name": "r²SCAN, with Bader's analysis of the density", "program": "our DFT code", "known_error": "In our tests on over 100 crystals, our DFT code's and VASP's mean charges of an element differed by 0.01 e in the median, and by about 0.3 e at most, in perchlorates, where our DFT code's match a calculation with all the electrons."}, "notes": ["A Bader charge is not an oxidation state: in a salt it's usually smaller, and in an alloy it also counts how the atoms share the space.", "Our own script averages the atoms' charges, and gives any maximum of the density on a bond between two like atoms of a non-metal or metalloid to those atoms.", "Electrons between the atoms, as in an electride, count as an atom's unless the density has a maximum there.", "The remaining notes are on the crystal's structure and ground state.", "r²SCAN puts the magnetic metals Cr, Fe and Co too low in energy beside many of their compounds, so one that has been made can seem unstable, most of all where that element is among its competing phases.", "r²SCAN can give a metal moments that are too large, or that the real one lacks, and can choose the wrong order."], "values": {"mean_charges_e": {"Zr": 1.37, "Co": -0.68, "Ga": -0.71}, "mean_basin_volumes_Å3": {"Zr": 14.2, "Co": 14.5, "Ga": 16.1}}, "structure": {"cell": {"a": 4.969, "c": 8.243}, "sites": [["Zr", "4f", "1/3", "2/3", 0.0708], ["Co", "6h", 0.8263, 0.6526, 0.25], ["Ga", "2a", 0, 0, 0]], "relaxed_in": "r²SCAN", "starting_structure": "a calculated one from the Materials Project"}, "ground_state": {"method": "r²SCAN", "program": "our DFT code", "energy_above_hull_meV_per_atom": 44, "magnetic_order": "antiferromagnetic"}, "run_times": {"this_property": ["Our DFT code, r²SCAN single point with Bader charges (12 atoms, 800 k-points, spin-polarised): 53 s on 16 vCPUs (AMD EPYC)."]}}